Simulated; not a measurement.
{"formula": "Y6PtP2S3", "space_group": "C2/m", "property": "Bader charges", "method": {"name": "r²SCAN, with Bader's analysis of the density", "program": "our DFT code", "known_error": "In our tests on over 100 crystals, our DFT code's and VASP's mean charges of an element differed by 0.01 e in the median, and by about 0.3 e at most, in perchlorates, where our DFT code's match a calculation with all the electrons."}, "notes": ["A Bader charge is not an oxidation state: in a salt it's usually smaller, and in an alloy it also counts how the atoms share the space.", "Our own script averages the atoms' charges, and gives any maximum of the density on a bond between two like atoms of a non-metal or metalloid to those atoms.", "Electrons between the atoms, as in an electride, count as an atom's unless the density has a maximum there.", "The values leave out spin–orbit coupling."], "structure": {"cell": {"a": 17.443, "b": 3.955, "c": 8.012, "beta": 103.43}, "sites": [["Y", "4i", 0.1672, 0, 0.0889], ["Y", "4i", 0.1694, 0, 0.5786], ["Y", "4i", 0.4988, 0, 0.752], ["Pt", "2a", 0, 0, 0], ["P", "4i", 0.3332, 0, 0.6652], ["S", "2c", 0, 0, 0.5], ["S", "4i", 0.331, 0, 0.1678]], "relaxed_in": "r²SCAN", "starting_structure": "a calculated one from the Alexandria database"}, "values": {"mean_charges_e": {"Y": 1.81, "Pt": -2.13, "P": -1.99, "S": -1.58}, "mean_basin_volumes_Å3": {"Y": 15.1, "Pt": 33.4, "P": 30.0, "S": 28.2}}, "ground_state": {"method": "r²SCAN", "program": "our DFT code", "energy_above_hull_meV_per_atom": 49, "magnetic_order": "none"}, "run_times": {"this_property": ["Our DFT code, r²SCAN single point with Bader charges (12 atoms, 405 k-points): 14 s on 16 vCPUs (AMD EPYC)."]}}